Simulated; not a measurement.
{"formula": "Au(AsF6)F", "space_group": "Imma", "property": "electric field gradients and quadrupole couplings", "method": {"name": "r²SCAN", "program": "dft", "known_error": "These runs use the DFT code's usual PAW data, as the ground state did."}, "notes": ["The gradients are for atoms at rest. Vzz is the tensor's principal value of largest size. A coupling is the size of eQVzz/h, for the isotope's tabulated quadrupole moment Q (Stone, IAEA, INDC(NDS)-0833, 2021). A site's number counts its element's sites in the structure's order.", "Spin–orbit coupling is left out, which can move the gradients at and beside Au. In our tests it moved some heavy elements' by next to nothing, and Bi's in Bi₂Se₃ by over half.", "The gradients are those of the magnetic state, whose order, uneven filling of the orbitals or slight distortion can give a site a gradient or an asymmetry that the structure's symmetry forbids. Where it makes a site's atoms differ, the largest is given. An NQR line leaves out the hyperfine field of that order, which would split it.", "The remaining notes are on the crystal's structure and ground state.", "With spin–orbit coupling a gap in r²SCAN is usually too narrow, so it needn't be nearer the real one than the gap without.", "r²SCAN can choose the wrong magnetic order, or give one to a crystal that really has none."], "caution": "The crystal's structure or ground state is in some doubt; see the notes after the results.", "values": {"sites": {"Au": {"Vzz_1e21_V_per_m2": 22.8, "asymmetry": 0.52, "Vzz_axis": "towards a neighbouring F", "isotope": "197Au", "quadrupole_coupling_size_MHz": 301, "highest_NQR_line_MHz": 157}, "As": {"Vzz_1e21_V_per_m2": -5.68, "asymmetry": 0.11, "isotope": "75As", "quadrupole_coupling_size_MHz": 42.7, "highest_NQR_line_MHz": 21.4}, "F1": {"Vzz_1e21_V_per_m2": 21.1, "asymmetry": 0.55}, "F2": {"Vzz_1e21_V_per_m2": 20.4, "asymmetry": 0.0}, "F3": {"Vzz_1e21_V_per_m2": 19.0, "asymmetry": 0.23}}}, "structure": {"cell": {"a": 7.406, "b": 11.094, "c": 6.972}, "sites": [["Au", "4c", 0.25, 0.25, 0.25], ["As", "4a", 0, 0, 0], ["F", "4e", 0, 0.25, 0.3691], ["F", "8h", 0, 0.0105, 0.2457], ["F", "16j", 0.1672, 0.1121, 0.9884]], "relaxed_in": "r²SCAN", "starting_structure": "a guess, made by putting other elements into another crystal's structure, and relaxing or resizing it with learned potentials"}, "ground_state": {"method": "r²SCAN", "program": "dft", "energy_above_hull_meV_per_atom": 16, "magnetic_order": "antiferromagnetic"}, "notes_on_the_results": {"notes": ["By Löwdin's projections in the DFT code, Au's d orbitals hold 9.25 electrons, and dxy + dx²−y² − (dxz + dyz)/2 − dz² is +0.70, with z along the axis of Vzz. These counts move charge from anions to cations, so they compare only between sites with like neighbours, and to about 0.03 electron. A positive imbalance makes Vzz more positive, but uneven p orbitals, which aren't counted, often outweigh it.", "The gradient at Au is less sure than the known error says. Those of linear gold(I) were 11 to 38% too small, and those of square-planar gold(III) up to 1.9 mm/s off, most of all where the measured one is near zero.", "The remaining notes are on the crystal's structure and ground state.", "Another structure of this formula, one built by analogy with a form of HgAsF₇, in space group P2_1/c, lies 13 meV per atom below the crystal.", "Without a U, the gap in r²SCAN of a compound with moments on an open d shell can be several times too narrow."]}, "run_times": {"this_property": ["r²SCAN single point with electric field gradients (18 atoms, 144 k-points, spin-polarised): 4.0 min on 4 vCPUs (Intel Xeon).", "r²SCAN single point (18 atoms, 144 k-points, spin-polarised): 33 s on 16 vCPUs (AMD EPYC).", "Together these used 25 vCPU-minutes."]}}